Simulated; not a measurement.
{"property": "core-level binding energies and their shifts (XPS)", "surface": "α-cristobalite SiO₂(101) with 4.9 single silanols per nm²", "species": "What this step leaves on the surface.", "step": "Co-reactant's ligand exchange, on α-cristobalite SiO₂(101) with 4.9 single silanols per nm²: first WCl₅ binds at O–H and loses Cl as HCl; and in this step H₂S replaces the grafted group's Cl with SH, releasing HCl", "equation": "O–WCl₄* + H₂S → O–WCl₃(SH)* + HCl", "notation": "A star marks what is bound to the surface. The atoms before a grafted atom count the surface's hydrogens that its ligands have taken, and it may be bonded to more.", "molecules": ["WCl₅, tungsten pentachloride", "H₂S, hydrogen sulfide", "HCl, hydrogen chloride"], "structure_from": "r²SCAN+rVV10 in our DFT code relaxed it, after a search with a learned potential. In that functional the step's energy is -0.07 eV, where a negative one is downhill. That doesn't show that the step occurs, and the product may have lower forms.", "series": ["Core levels after a step on α-cristobalite SiO₂(101) with 4.9 single silanols per nm²: first MCl₅ binds at O–H and loses Cl as HCl; and in this step H₂S replaces the grafted group's Cl with SH, releasing HCl, changing the central atom M", "Core levels after a step on α-cristobalite SiO₂(101) with 4.9 single silanols per nm²: first a precursor of W binds at O–H and loses Cl as HCl; and in this step H₂S replaces the grafted group's Cl with SH, releasing HCl, changing the rest of the precursor", "Core levels after a step on α-cristobalite SiO₂(101) with 4.9 single silanols per nm²: first WCl₅ binds at O–H and loses Cl as HCl; and in this step HY replaces the grafted group's Cl with Y, releasing HCl, changing the molecule HY"], "slab": "The slab was cut from the bulk crystal, with two sheets of tetrahedra. Its lowest layers are held at the bulk's places, and their cut bonds are capped with H. Its top was annealed with the learned potential PET-MAD-S 1.6, and r²SCAN+rVV10 then chose among several forms. Here its cell has 64 O, 32 Si, 16 H, W, 3 Cl and S in all, on 1.63 nm², which makes 0.61 of the added species per nm².", "definition": "A binding energy is the energy that takes one electron out of that atom's core shell, with the other electrons relaxed and the nuclei held, as in the main line of an X-ray photoelectron spectrum (XPS). It counts from the clean face's vacuum level, with the substrate's own lines held where they are on the clean face, as spectra are aligned in practice. A measured spectrum counts from the sample's Fermi level, and so lies several eV lower, so it's the distances between the lines here, the substrate's included, that compare with one. A shift is this line less the other, so that a positive one is a higher binding energy. Its initial-state part is the change in the depth of the shell's Kohn–Sham level without a hole, and its final-state part is the rest, which is negative where the hole is better screened. Satellites, multiplets and vibrations are left out.", "method": "Plane-wave PAW DFT in VASP 6.6.1, in r²SCAN, HSE06 and PBEsol, all on that one structure, with a cutoff of 450 eV, real-space projectors, Gaussian smearing of 0.05 eV, the Γ point, and the Coulomb kernel cut off across the vacuum. The PAW files are O, Si_GW, H, W_sv_GW, Cl_GW and S_GW. Each energy is the difference of two self-consistent total energies, with and without the hole (ΔSCF). The hole is spherical and has no spin, and the rest of the core is frozen. The runs are spin-polarised, with the total moment held at 1 μB. The electron leaves the slab. Our own classical correction turns the thin slab, with a hole in every cell, into a thick solid with one hole. It treats the hole as a charge in a layered dielectric (after Komsa and Pasquarello, Phys. Rev. Lett. 110, 095505, 2013), whose permittivity is the slab's own answer to a field in r²SCAN. With a hole the bands' fillings are held, with few or no empty bands, so VASP's warnings of too few bands and of their order are expected. The energy is minimised until a step gains under 3 meV, or for at most 21 steps (twice, if those still gain over 30), in PBEsol from the ground state's orbitals, and then in each other functional from the last one's. That aims at the state which grows out of the ground state, though where the hole pulls an empty level down, electrons can drift into it. Charges are Bader's, from critic2, and count the hole's own. They're only a rough guide to a shift, since a hole makes its atom's basin swell, and the border between two atoms of one element moves easily. So a species' gain of Bader electrons overstates what the hole draws from the slab, most of all where its atom is bonded to the surface. A bond here is a distance within about 0.4 Å of the sum of two covalent radii.", "scale": "The calculation gives only differences, so each functional is made to match one measured line of each element, which no shift depends on: W 4f7/2 at 31.4 eV from the Fermi level in tungsten (as given by the X-Ray Data Booklet), with HSE06 made to match r²SCAN on a smaller cell of it; Cl 2p3/2 at 207.39 eV in HCl gas (as given by Beach, 1985); S 2p3/2 at 170.2 eV in H2S gas (as given by Jolly, 1980); O 1s at 539.9 eV in H2O gas (as given by Ozaki et al., 2016); Si 2p3/2 at 107.1 eV in SiH4 gas (our estimate from the 107.3 eV that Ozaki et al., 2016 give for Si 2p, which we take for the doublet's centre).", "known_errors": "Our lab check was on OH, water and small molecules on oxides, half of them on TiO₂. r²SCAN missed 14 measured shifts between two lines of one element in one sample by 0.30 eV on average, or 11% of their mean size (HSE06 by 0.31 eV and PBEsol by 0.29 eV), and by 1.1 at most, and had the right sign in 14 of the 14 of 0.2 eV or more. It missed 4 distances between lines of unlike elements by 0.34 eV on average, or 0.16% (HSE06 by 0.26 eV and PBEsol by 0.53 eV), and by 0.5 at most. That met our own marks. It had no case like this one, with such a species on this sort of substrate, so these values' errors may be larger. A transition metal's own line in a compound is less sure: r²SCAN missed 6 measured shifts of Ti, Cr, Fe and Co between gases by 0.45 eV on average, or 18% (HSE06 by 0.30 eV). The scale of W is set in a metallic crystal, and carries over to other materials less well. On such scales r²SCAN's binding energies of gases were off from measurements by -0.1 to +0.1 eV for Sn, -1.2 to -0.3 eV for Ti, -1.1 to -0.3 eV for Cr, +0.3 to +0.4 eV for Fe and +0.2 to +0.9 eV for Co (at most 0.3%), and no other element was tested. A distance between such a line and another element's has that error too, and shifts between like compounds should be surer. On the molecules by which we chose the PAW files, r²SCAN's shifts differed on average from those of all-electron PySCF, whose whole core relaxes, by 0.07 eV for W (1%; 4 molecules; 0.03 eV in the final-state part alone), 0.09 eV for Cl (3%; 7 molecules; 0.03 eV in the final-state part alone), 0.29 eV for S (6%; 6 molecules; 0.05 eV in the final-state part alone), 0.03 eV for O (2%; 8 molecules; 0.05 eV in the final-state part alone) and 0.18 eV for Si (7%; 6 molecules; 0.11 eV in the final-state part alone). In tests on a few insulators and semiconductors, a line moved by 0.03 eV on average and 0.16 at most with the holes twice as far apart, at the same coverage (21 holes, in PBEsol); by 0.03 eV on average and 0.10 at most with a thicker slab (9 holes, in PBEsol); by 0.01 eV on average and 0.08 at most with a finer k-mesh (15 holes, in PBEsol); by 0.03 eV on average and 0.13 at most with a cutoff of 600 eV and exact projectors (9 holes, in r²SCAN). Between our thin slabs of one compound, the distance of the substrate's own lines from each other varies by up to about 0.4 eV (0.7 in SrTiO₃). No shift of a surface species from a free molecule was checked against measurements, and such a one also has the error of the face's vacuum level. The lines are for this coverage, and include the field of the species in the other cells. In three PBEsol tests outside metals, a quarter of the coverage moved a line by 0.14 to 0.37 eV, or 14 to 27% of the species' change to the vacuum level. A line also depends on its structure: bonds 0.02 Å shorter moved one molecule's Hf 4f by 0.22 eV.", "substrate": {"about": "Its own lines are of a hole on one atom near the clean slab's middle, which is only 4 Å under its outermost atoms, moved by their initial-state shifts to the mean of that element's atoms there.", "binding_energy_eV": {"Si 2p3/2": {"r²SCAN": 108.64, "HSE06": 108.69, "PBEsol": 108.4}, "O 1s": {"r²SCAN": 537.97, "HSE06": 537.95, "PBEsol": 537.94}}, "electronic_permittivity_in_the_slab's_middle_in_r²SCAN": 2.2, "change_of_the_vacuum_level_from_the_clean_face's_in_r²SCAN_eV": -0.06}, "lines": [{"line": "W 4f7/2", "atom": "W1", "which_is": "W in Cl3HSW, bonded to 3 Cl and S, and to O of the surface", "atoms_like_it_with_itself": 1, "bond_lengths_ang": {"Cl": [2.26, 2.29, 2.39], "S": [2.28], "surface O": [1.81]}, "height_over_the_clean_face's_outermost_heavy_atom_ang": 1.4, "doubt": "The atom has a moment, so its measured line is split by the hole's spin, and this is only about the mean of those parts.", "binding_energy_eV": {"r²SCAN": 41.16, "HSE06": 41.43, "PBEsol": 40.69}, "shifts": [{"from": "free WF6's W bonded to 6 F", "eV": {"r²SCAN": -4.71, "HSE06": -5.01, "PBEsol": -4.49}, "initial-state_part_in_r²SCAN_eV": -2.83, "final-state_part_in_r²SCAN_eV": -1.88}], "in_r²SCAN": {"bader_charge_without_and_with_the_hole_e": [2.24, 1.98], "species'_gain_of_bader_electrons_with_the_hole": 0.29, "moment_without_and_with_the_hole_muB": [0.79, 0.72], "correction_for_the_hole's_images_already_included_eV": 2.2}}, {"line": "Cl 2p3/2", "atom": "Cl2", "which_is": "Cl in Cl3HSW, bonded to W", "atoms_like_it_with_itself": 3, "bond_lengths_ang": {"W": [2.39]}, "hydrogen_bonds": ["accepted from O, 2.30 Å from the H", "accepted from O, 2.32 Å from the H"], "height_over_the_clean_face's_outermost_heavy_atom_ang": 1.9, "binding_energy_eV": {"r²SCAN": 205.16, "HSE06": 205.22, "PBEsol": 205.18}, "shifts": [{"from": "free HCl's Cl bonded to H", "eV": {"r²SCAN": -2.23, "HSE06": -2.17, "PBEsol": -2.21}, "initial-state_part_in_r²SCAN_eV": 0.18, "final-state_part_in_r²SCAN_eV": -2.41}], "in_r²SCAN": {"bader_charge_without_and_with_the_hole_e": [-0.58, 0.06], "species'_gain_of_bader_electrons_with_the_hole": 0.15, "range_of_the_like_atoms'_initial-state_shifts_from_this_one_eV": [-0.02, 0.35], "correction_for_the_hole's_images_already_included_eV": 2.22}}, {"line": "S 2p3/2", "atom": "S3", "which_is": "S in Cl3HSW, bonded to H and W", "atoms_like_it_with_itself": 1, "bond_lengths_ang": {"H": [1.35], "W": [2.28]}, "height_over_the_clean_face's_outermost_heavy_atom_ang": 2.5, "binding_energy_eV": {"r²SCAN": 169.13, "HSE06": 169.21, "PBEsol": 169.07}, "shifts": [{"from": "free H2S's S bonded to 2 H", "eV": {"r²SCAN": -1.07, "HSE06": -0.99, "PBEsol": -1.13}, "initial-state_part_in_r²SCAN_eV": 1.07, "final-state_part_in_r²SCAN_eV": -2.14}], "in_r²SCAN": {"bader_charge_without_and_with_the_hole_e": [-0.26, -0.2], "species'_gain_of_bader_electrons_with_the_hole": 0.16, "correction_for_the_hole's_images_already_included_eV": 2.25}}, {"line": "O 1s", "atom": "O4", "which_is": "surface O bonded to Si, and to W of the species", "atoms_like_it_with_itself": 1, "bond_lengths_ang": {"Si": [1.66], "species W": [1.81]}, "height_over_the_clean_face's_outermost_heavy_atom_ang": -0.3, "binding_energy_eV": {"r²SCAN": 538.39, "HSE06": 538.4, "PBEsol": 538.38}, "shifts": [{"from": "the substrate's own line", "eV": {"r²SCAN": 0.42, "HSE06": 0.45, "PBEsol": 0.44}, "initial-state_part_in_r²SCAN_eV": 1.56, "final-state_part_in_r²SCAN_eV": -1.14}], "in_r²SCAN": {"bader_charge_without_and_with_the_hole_e": [-1.28, -0.79], "correction_for_the_hole's_images_already_included_eV": 2.13}}], "agreement_of_the_functionals": {"shifts_whose_sign_they_agree_on": 4, "shifts_whose_sign_they_disagree_on": 0, "their_mean_span": "0.19 eV, or 9% of the shifts' mean size"}, "clean_face's_top_atoms'_binding_energies_in_r²SCAN_eV": ["O bonded to H and Si, 0.3 Å deep: 538.52", "O bonded to 2 Si, 1.3 Å deep: 538.13", "O bonded to 2 Si, 1.9 Å deep: 538.04", "O bonded to 2 Si, 2.9 Å deep: 537.98"], "structure": {"about": "In Å, with z along the outward normal. The atoms with lines are numbered, and the rest of the species and the slab's nearest atoms follow.", "cell_ang": [[12.857, 0.0, 0.0], [-2.052, 12.692, 0.0], [0.0, 0.0, 22.0]], "atoms": ["W1 0.00 0.00 0.00", "Cl2 1.69 1.63 0.45", "S3 1.23 -1.56 1.10", "O4 0.32 0.07 -1.78", "Cl -1.61 -1.62 -0.21", "Cl -1.43 1.32 1.16", "H 2.32 -0.83 1.43", "Si 0.24 -0.58 -3.31", "H 3.45 0.71 -0.73", "H 0.64 3.26 -0.81", "O 0.84 0.54 -4.29", "O 1.10 -1.93 -3.30", "O -1.28 -0.94 -3.64", "O 3.94 0.28 -1.44", "O -0.03 3.71 -1.35", "H -2.32 3.29 -1.38", "Si 1.62 1.97 -4.28", "O 2.79 1.96 -3.17", "O -3.77 -1.03 -2.76", "O -2.57 1.28 -3.32"]}, "run_times": ["the ground state of a slab in VASP, in PBEsol and then r²SCAN and then HSE06, with its answer to a field (117 atoms): 3,011 s on 16 vCPUs (Intel Xeon).", "a core hole of a slab in VASP, in PBEsol and then r²SCAN and then HSE06, 4 runs (117 atoms): 1,866 to 2,070 s each on 16 vCPUs (AMD EPYC)."]}